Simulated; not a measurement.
{"formula": "KIn3O2F6", "space_group": "P-3m1", "property": "effective masses", "method": {"name": "r²SCAN without spin–orbit coupling or phonons, as the bare bands' conductivity masses, averaged over each edge's carriers at 300 K", "program": "The DFT code and BoltzTraP2 26.3.1", "known_error": "We have no test on bands as narrow as its holes', whose masses depend strongly on the functional, and whose real carriers often hop as small polarons, while in our tests the electrons' masses of 12 semiconductors were 8% off HSE06's."}, "notes": ["A carrier's mass is the harmonic mean over directions.", "The distance to the next band is the least at one k-point, among the states within 0.1 eV of the edge.", "Values are capped at 50 mₑ. A heavier mass is only rough, and the interpolation's noise can make it far too light.", "The remaining notes are on the crystal's structure and ground state.", "The gap of a halide in r²SCAN is typically 25 to 35% too narrow, by our tests."], "values": {"electron_mass_mₑ": 0.57, "electron_masses_by_direction_mₑ": {"in the ab plane": 0.48, "along c": 0.88}, "electron_density_of_states_mass_mₑ": 0.58, "effective_density_of_conduction_states_at_300_K_per_cm3": 1.1e+19, "conduction_bottom_at": "Γ", "distance_to_the_next_conduction_band_eV": 3.66, "hole_mass_mₑ": 7.2, "hole_masses_by_direction_mₑ": {"in the ab plane": 4.8, "along c": "over 50"}, "hole_density_of_states_mass_mₑ": 9.8, "effective_density_of_valence_states_at_300_K_per_cm3": 7.7e+20, "valence_top_at": "A", "distance_to_the_next_valence_band_eV": 0.32}, "structure": {"cell": {"a": 6.467, "c": 5.928}, "sites": [["K", "1a", 0, 0, 0], ["In", "3f", 0.5, 0, 0.5], ["O", "2d", "1/3", "2/3", 0.3434], ["F", "6i", 0.1732, 0.8268, 0.6946]], "relaxed_in": "r²SCAN", "starting_structure": "a calculated one, made by putting other elements into a structure from the Materials Project or the Crystallography Open Database and relaxing it with the learned potential PET-OMat"}, "ground_state": {"method": "r²SCAN", "program": "dft", "energy_above_hull_meV_per_atom": 74, "magnetic_order": "none"}, "notes_on_the_results": {"notes": ["The valence band comes within 0.02 eV of its top at Γ too.", "Holes, whose edge lies at A: 4.81 mₑ in the ab plane and 260 along c, with a harmonic mean of 7.15. Their band comes within 0.02 eV of that edge at Γ, where the gap counts as direct. Their density-of-states mass, with all bands and valleys, is 9.82 mₑ. At the edge's own wavevector, the next band lies 0.34 eV lower. Among the states within 0.1 eV of the edge, that vertical distance falls to about 0.32 eV."]}, "run_times": {"this_property": ["r²SCAN single point with band energies, 2 runs (12 atoms, 48 k-points): 14 s (bands at 42 k-points) and 26 s (bands at 58 k-points) on 4 vCPUs (Intel Xeon).", "r²SCAN single point with band energies, 3 runs (12 atoms, 48 k-points): from 10 s (bands at 96 k-points) to 22 s (bands at 320 k-points) on 16 vCPUs (Intel Xeon), summing to 45 s.", "BoltzTraP2, band interpolation and Boltzmann transport (12 atoms, 4 bands, 172 irreducible k-points): 5 s on 4 vCPUs (AMD EPYC).", "Together these used 15 vCPU-minutes."]}}